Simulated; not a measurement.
{"formula": "Fe3Ni3Si2", "space_group": "Pmmm", "property": "magnetic moments under pressure", "method": {"name": "r²SCAN, from cells of slightly less and more volume with the shape and atoms relaxed, at 0 K", "program": "dft", "known_error": "In our tests of r²SCAN on three strongly magnetic metals, the net moment's fall with pressure was within 12% of the measured one in two of them, but three times too small in YFe₂, and in 29 crystals whose d ln m/d ln V was 1 or more, another meta-GGA found no magnetic order in half, and typically differed by a factor of two in the rest."}, "notes": ["The remaining notes are on the crystal's structure and ground state.", "r²SCAN puts the magnetic metals Cr, Fe and Co too low in energy beside many of their compounds, so one that has been made can seem unstable, most of all where that element is among its competing phases.", "r²SCAN can give a metal moments that are too large, or that the real one lacks, and can choose the wrong order."], "caution": "The crystal's structure or ground state is in some doubt; see the notes after the results.", "values": {"log_moment_slope_with_log_volume": 0.99, "hydrostatic_bulk_modulus_GPa": 199}, "structure": {"cell": {"a": 3.436, "b": 3.648, "c": 7.02}, "sites": [["Fe", "1a", 0, 0, 0], ["Fe", "2s", 0.5, 0, 0.2488], ["Ni", "1c", 0, 0, 0.5], ["Ni", "1f", 0.5, 0.5, 0], ["Ni", "1h", 0.5, 0.5, 0.5], ["Si", "2r", 0, 0.5, 0.2568]], "relaxed_in": "r²SCAN", "starting_structure": "a calculated one from the Materials Project"}, "ground_state": {"method": "r²SCAN", "program": "dft", "energy_above_hull_meV_per_atom": 73, "magnetic_order": "antiferromagnetic"}, "notes_on_the_results": {"notes": ["With 2% less and more volume (steps of 0.02 in ln V), and the shape and atoms relaxed, in the same magnetic order, the pressure changes by +4.19 and −3.76 GPa, which is a bulk modulus of 199 GPa. Each 1% of volume changes a by 0.43%, b by 0.35% and c by 0.22%.", "The integral of the spin density's size, which is 1.11 μB per atom, changes by −1.94% when squeezed and by +2.02% when stretched, so d ln m/d ln V is 0.99.", "The remaining notes are on the crystal's structure and ground state.", "Another structure of this formula, one built by analogy with a form of Fe₃Co₃Si₂, in space group R3m, lies 21 meV per atom below the crystal."]}, "run_times": {"this_property": ["r²SCAN relaxation in a fixed cell, 6 runs (16 atoms, 504 k-points, spin-polarised): from 36 s (3 steps) to 71 s (1 step) on 16 vCPUs, summing to 4.9 min."]}}